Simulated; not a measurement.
{"formula": "C14H15NO3S", "space_group": "P2_1", "property": "Bader charges", "method": {"name": "r²SCAN+rVV10, with Bader's analysis of the density", "program": "our DFT code", "known_error": "In our tests on over 100 crystals, our DFT code's and VASP's mean charges of an element differed by 0.01 e in the median, and by about 0.3 e at most, in perchlorates, where our DFT code's match a calculation with all the electrons."}, "notes": ["Sites are numbered by element in the order of the structure's list, and are given only where an element's atoms differ by 0.05 e or more.", "A Bader charge is not an oxidation state: in a salt it's usually smaller, and in an alloy it also counts how the atoms share the space.", "Our own script averages the atoms' charges, and gives any maximum of the density on a bond between two like atoms of a non-metal or metalloid to those atoms.", "The remaining notes are on the crystal's structure and ground state.", "In a crystal of molecules, the gap in r²SCAN+rVV10 was typically 35 to 45% narrower than by G₀W₀ in our tests."], "caution": "The crystal's structure or ground state is in some doubt; see the notes after the results.", "values": {"mean_charges_e": {"C": 0.06, "H": 0.09, "O": -1.32, "N": -1.42, "S": 3.16}, "charges_of_unlike_sites_e": {"C1": -0.01, "C2": -0.04, "C3": -0.03, "C4": -0.22, "C5": -0.02, "C6": -0.02, "C7": -0.01, "C8": -0.02, "C9": 0.5, "C10": 0.46, "C11": 0.34, "C12": -0.03, "C13": -0.02, "C14": -0.01, "H1": 0.08, "H2": 0.07, "H3": 0.07, "H4": 0.08, "H5": 0.08, "H6": 0.04, "H7": 0.07, "H8": 0.05, "H9": 0.05, "H10": 0.04, "H11": 0.04, "H12": 0.08, "H13": 0.04, "H14": 0.48, "H15": 0.09, "O1": -1.16, "O2": -1.4, "O3": -1.39}, "mean_basin_volumes_Å3": {"C": 10.5, "H": 6.3, "O": 17.5, "N": 13.5, "S": 5.8}}, "structure": {"cell": {"a": 8.404, "b": 5.213, "c": 15.14, "beta": 100.31}, "sites": [["C", "2a", 0.0189, 0, 0.1923], ["C", "2a", 0.0277, 0.0811, 0.9229], ["C", "2a", 0.1274, 0.6417, 0.1201], ["C", "2a", 0.1499, 0.8536, 0.1772], ["C", "2a", 0.1356, 0.4378, 0.8521], ["C", "2a", 0.1606, 0.5873, 0.5014], ["C", "2a", 0.161, 0.2283, 0.9105], ["C", "2a", 0.2148, 0.573, 0.4205], ["C", "2a", 0.2073, 0.7916, 0.5599], ["C", "2a", 0.1883, 0.0028, 0.6964], ["C", "2a", 0.3191, 0.7603, 0.3978], ["C", "2a", 0.3089, 0.9818, 0.5365], ["C", "2a", 0.3271, 0.1553, 0.9573], ["C", "2a", 0.3659, 0.9634, 0.4561], ["H", "2a", 0.0389, 0.1612, 0.2379], ["H", "2a", 0.0809, 0.4417, 0.5202], ["H", "2a", 0.0459, 0.9181, 0.968], ["H", "2a", 0.2302, 0.5285, 0.109], ["H", "2a", 0.1794, 0.4124, 0.3758], ["H", "2a", 0.1235, -0.0257, 0.7517], ["H", "2a", 0.2384, 0.5509, 0.8406], ["H", "2a", 0.1495, 0.1844, 0.6632], ["H", "2a", 0.3184, 1.0096, 0.7224], ["H", "2a", 0.3234, 0.0516, 0.0195], ["H", "2a", 0.385, 0.0309, 0.9141], ["H", "2a", 0.3469, 0.1417, 0.5806], ["H", "2a", 0.4051, 0.3227, 0.9716], ["H", "2a", 0.3899, 0.5457, 0.2974], ["H", "2a", 0.4494, 0.106, 0.4394], ["O", "2a", 0.1472, 0.7907, 0.6375], ["O", "2a", 0.3462, 0.184, 0.2677], ["O", "2a", 0.4576, 0.8578, 0.1746], ["N", "2a", 0.3888, 0.731, 0.3192], ["S", "2a", 0.347, 0.9266, 0.233]], "relaxed_in": "r²SCAN+rVV10", "starting_structure": "a measured one from the Crystallography Open Database"}, "ground_state": {"method": "r²SCAN+rVV10", "program": "our DFT code", "energy_above_hull_meV_per_atom": 211, "magnetic_order": "none"}, "notes_on_the_results": {"notes": ["The basins leave out 4% of the cell, where the density is under 0.001 electrons per bohr³.", "The remaining notes are on the crystal's structure and ground state.", "The crystal's relaxation moved far from the starting structure.", "Its volume ends 8% smaller and its cell's a ends 8% shorter than in the measured structure from which it began. The calculation leaves out thermal and zero-point expansion."]}, "run_times": {"this_property": ["Our DFT code, r²SCAN+rVV10 single point with Bader charges (68 atoms, 60 k-points): 57 s on 16 vCPUs (AMD EPYC)."]}}